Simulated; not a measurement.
{"formula": "BaAg2GeTe3Se", "space_group": "P1", "property": "Raman spectrum", "method": {"name": "harmonic modes at Γ, from force constants by displacements in r²SCAN+rVV10, and Born charges and Raman tensors by perturbation theory in r²SCAN, with Placzek's formula for a powder's areas at 532 nm and 300 K, off resonance", "program": "The DFT code, with our own scripts for the modes, their symmetries and their areas", "known_error": "In our tests on 40 insulators, half of 110 measured Raman lines were met within 1.4%, and nine in ten within 7%."}, "notes": ["Strongest means of largest area. Widths aren't calculated, and a narrow line may stand taller.", "Only a few kinds of bond are examined in naming a mode's motion, so it may also stretch others.", "Polar modes are given at their transverse frequencies, with only the Raman area that is scattered within about 15 cm⁻¹ of those. Their longitudinal and oblique waves scatter at other frequencies, and are left out of the lines, the total and the shares.", "Stability away from Γ wasn't calculated.", "The values leave out spin–orbit coupling.", "The remaining notes are on the crystal's structure and ground state.", "The ground state's two gaps alone don't show whether spin–orbit coupling has inverted the bands.", "r²SCAN+rVV10 puts Cu's and Ag's filled d levels too high, so such a compound's gap is typically 0.6 to 1.1 eV too narrow, and can close."], "caution": "Some of these results are doubtful; see the notes after them.", "values": {"lines_allowed_by_symmetry": 21, "strongest_line_cm-1": null, "strongest_line_percent_of_area": null, "strongest_line_efficiency_1e-9_per_cm_per_sr": null, "total_efficiency_1e-9_per_cm_per_sr": null, "lines": [{"frequency_cm-1": 16, "symmetry": "A", "area_percent_of_strongest": null, "kinetic_energy_and_motion": "Ag 67%, Te 19%"}, {"frequency_cm-1": 26, "symmetry": "A", "area_percent_of_strongest": null, "kinetic_energy_and_motion": "Ag 43%, Te 28%, Ba 20%"}, {"frequency_cm-1": 32, "symmetry": "A", "area_percent_of_strongest": null, "kinetic_energy_and_motion": "Te 35%, Ba 29%, Ag 28%"}, {"frequency_cm-1": 39, "symmetry": "A", "area_percent_of_strongest": null, "kinetic_energy_and_motion": "Ag 76%, Te 15%"}, {"frequency_cm-1": 51, "symmetry": "A", "area_percent_of_strongest": null, "kinetic_energy_and_motion": "Ag 56%, Te 25%"}, {"frequency_cm-1": 63, "symmetry": "A", "area_percent_of_strongest": null, "kinetic_energy_and_motion": "Ag 73%"}, {"frequency_cm-1": 69, "symmetry": "A", "area_percent_of_strongest": null, "kinetic_energy_and_motion": "Te 42%, Ag 35%"}, {"frequency_cm-1": 75, "symmetry": "A", "area_percent_of_strongest": null, "kinetic_energy_and_motion": "Te 35%, Ba 29%, Ge 16%"}, {"frequency_cm-1": 91, "symmetry": "A", "area_percent_of_strongest": null, "kinetic_energy_and_motion": "Te 55%, Se 34%"}, {"frequency_cm-1": 95, "symmetry": "A", "area_percent_of_strongest": null, "kinetic_energy_and_motion": "Te 52%, Se 22%"}, {"frequency_cm-1": 96, "symmetry": "A", "area_percent_of_strongest": null, "kinetic_energy_and_motion": "Te 46%, Ba 35%"}, {"frequency_cm-1": 99, "symmetry": "A", "area_percent_of_strongest": null, "kinetic_energy_and_motion": "Te 47%, Ba 39%"}, {"frequency_cm-1": 112, "symmetry": "A", "area_percent_of_strongest": null, "kinetic_energy_and_motion": "Te 80%"}, {"frequency_cm-1": 123, "symmetry": "A", "area_percent_of_strongest": null, "kinetic_energy_and_motion": "Te 51%, Se 35%"}, {"frequency_cm-1": 123, "symmetry": "A", "area_percent_of_strongest": null, "kinetic_energy_and_motion": "Te 52%, Ba 31%"}, {"frequency_cm-1": 150, "symmetry": "A", "area_percent_of_strongest": null, "kinetic_energy_and_motion": "Te 65%, Se 27%"}, {"frequency_cm-1": 169, "symmetry": "A", "area_percent_of_strongest": null, "kinetic_energy_and_motion": "Ag 61%, Te 37%"}, {"frequency_cm-1": 173, "symmetry": "A", "area_percent_of_strongest": null, "kinetic_energy_and_motion": "Ag 49%, Se 38%"}, {"frequency_cm-1": 223, "symmetry": "A", "area_percent_of_strongest": null, "kinetic_energy_and_motion": "Ge 70%, Te 30%"}, {"frequency_cm-1": 229, "symmetry": "A", "area_percent_of_strongest": null, "kinetic_energy_and_motion": "Ge 71%, Te 29%"}, {"frequency_cm-1": 260, "symmetry": "A", "area_percent_of_strongest": null, "kinetic_energy_and_motion": "Ge 58%, Se 39%; stretches Ge–Se"}], "optical_modes_by_where_symmetry_allows_them": {"Raman and infrared": "21A"}, "mean_electronic_permittivity": null}, "structure": {"cell": {"a": 6.825, "b": 6.756, "c": 6.933, "alpha": 111.45, "beta": 115.03, "gamma": 101.36}, "sites": [["Ag", "1a", 0, 0, 0], ["Ag", "1a", 0.3755, 0.3842, 0.0703], ["Ba", "1a", 0.1557, 0.6787, 0.5018], ["Ge", "1a", 0.675, 0.1543, 0.5048], ["Te", "1a", 0.0327, 0.5321, 0.8976], ["Te", "1a", 0.3056, 0.2029, 0.4971], ["Te", "1a", 0.6387, 0.13, 0.1082], ["Se", "1a", 0.7021, 0.8171, 0.5259]], "relaxed_in": "r²SCAN+rVV10", "starting_structure": "a calculated one from the Open Quantum Materials Database"}, "ground_state": {"method": "r²SCAN+rVV10", "program": "dft", "energy_above_hull_meV_per_atom": 30, "magnetic_order": "none"}, "notes_on_the_results": {"notes": ["Those differ slightly, which adds to the error of any difference between the runs, and can by itself fail a check.", "In r²SCAN+rVV10 the crystal has almost no gap, so any laser would be in resonance.", "In r²SCAN+rVV10 the gap is only 0.08 eV, under our limit of 0.1 eV, below which the response to a field may not be converged.", "In r²SCAN+rVV10 the least direct gap is only 0.12 eV, under our limit of 0.7 eV, below which a response of third order depends strongly on the gap, and may not be converged. So the lines' areas, the permittivity and any longitudinal frequency are unsettled, and nothing that rests on them counts as a value.", "Its lines under 50 cm⁻¹ aren't counted among the strongest, in the shares or in the efficiencies. They lie close to the laser's own line, and their areas go nearly as the inverse square of an unsure frequency. As calculated, and in percent of the strongest line above 50 cm⁻¹, those areas are 39 at 16, 50 at 26, 30 at 32 and under 1 at 39 cm⁻¹.", "By the unsettled areas, the line of largest area above 50 cm⁻¹, at 112 cm⁻¹ and of symmetry A, has an efficiency of 36068787 × 10⁻⁹ per cm and steradian, and 34% of the area of all the transverse lines above 50 cm⁻¹. Together, they have 106231085 × 10⁻⁹ per cm and steradian.", "The line at 95 cm⁻¹ is 71% as strong as the strongest, so the calculation's error could make them change places.", "In the vibration at 112 cm⁻¹, with the largest move of an atom taken as 0.1 Å, the first-order changes of length include −0.02 to +0.05 Å for Ag–Se (2.62 to 2.87 Å long, and changing most at 2.87), −0.11 to +0.09 Å for Ag–Te (2.71 to 3.06 Å long, and changing most at 3.06) and −0.06 to +0.04 Å for Ba–Te (3.50 to 3.60 Å long, and changing most at 3.50).", "For the three strongest lines above 50 cm⁻¹ by the unsettled areas, the sites with at least 15% of the kinetic energy are: Te3 (40%) and Te1 (29%) in the A line at 112 cm⁻¹; Te2 (31%) and Se (22%) in the A line at 95 cm⁻¹; Se (35%) and Te2 (24%) in the A line at 123 cm⁻¹. An element's sites are numbered in the structure's order.", "With a least direct gap of only 0.12 eV in r²SCAN+rVV10, the Raman strengths are rough, and in our test a gap of 1.2 eV gave ZnO the wrong strongest line. They grow fast as a gap narrows, so any error in the gap shows in them, and a laser of 2.33 eV that is near the real gap, or above it, gives other strengths, by resonance.", "The lowest frequency is too near zero to tell whether the crystal would distort, since for such a vibration a real one under 20 cm⁻¹ can't be told from an imaginary one."]}, "run_times": {"this_property": ["r²SCAN+rVV10 finite-difference Γ-point phonons with their ground state (8 atoms, 392 k-points): 48 min on 16 vCPUs (Intel Xeon).", "r²SCAN+rVV10 finite-difference Γ-point phonons with their ground state, 2 runs (8 atoms): 4.8 min (180 k-points) and 16 min (648 k-points) on 16 vCPUs (AMD EPYC).", "r²SCAN DFPT permittivity and Born charges with their ground state (8 atoms, 180 k-points, 648-point k-mesh for the density and further k-points of its own for the field's response): 5.2 min on 16 vCPUs (AMD EPYC).", "r²SCAN DFPT Raman tensors and χ⁽²⁾ with their ground state (8 atoms, 4×4×4 k-mesh, 8×8×8 k-mesh for the field's response in a reduced basis): 71 min on 16 vCPUs (AMD EPYC).", "r²SCAN DFPT Raman tensors and χ⁽²⁾ with their ground state (8 atoms, 5×5×5 k-mesh, 7×7×7 k-mesh for the density and further k-points of its own for the field's response): 3.3 h on 16 vCPUs (AMD EPYC).", "Together these used 92 vCPU-hours."]}}